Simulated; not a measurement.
{"series": "Capture at the (+1/0) level of Sb_Si in silicon, alone and with a neighbouring defect", "what_changes": "the neighbour", "about": "These values are gathered from the members' own records, and the series may have further members that aren't given here. A pair of members is compared in the methods that have both. The methods disagree on it if two put it in opposite orders, each by more than any stated margin, and it's otherwise too close to tell if one is within that margin. Signs are counted likewise. A percentage is null where the mean size is within the margin. Agreement between methods doesn't show that they're right.", "quantities": [{"quantity": "the level above the valence band, in eV", "methods_and_checks": ["DFT, in supercells of 120 to 224 sites, with the screened hybrid HSE06, r²SCAN with 1/ε∞ of exact exchange (DD-r²SCAN), the middle-range hybrid HISS and plain r²SCAN. Each has its own band edges and its own curves, along the line between the two charges' minima. A small v is a vacancy. HSE06's levels passed their lab check, missing 55 measured ones, mostly in Si, Ge and GaN, by 0.13 eV on average (10% of the gap), while HISS's and r²SCAN's failed it. HSE06's differences within a host missed by 0.14 eV, nearly their own mean size, its only three in oxides were about 0.4 eV too shallow, and no gate oxide or silicon nitride was checked."], "members": [{"member": "Sb_Si–v_Si", "note": "Its own record has further notes.", "HSE06": 0.2, "DD-r²SCAN": 0.16, "r²SCAN": 0.03}, {"member": "C_Si–Sb_Si", "note": "Its own record has further notes.", "HSE06": 1.02, "HISS": 1.22, "r²SCAN": 0.67}, {"member": "Sb_Si–C_i", "note": "Its own record has further notes.", "HSE06": 0.67, "DD-r²SCAN": 0.59, "HISS": 0.88, "r²SCAN": 0.37}, {"member": "Sb_Si–N_i", "note": "Its own record has further notes.", "HSE06": 0.4, "HISS": 0.6, "r²SCAN": 0.17}, {"member": "S_Si–Sb_Si", "note": "Its own record has further notes. In S_Si–Sb_Si(+1), S has left its site.", "HSE06": 1.07, "DD-r²SCAN": 1.0, "HISS": 1.36, "r²SCAN": 0.72}, {"member": "As_Si–Sb_Si", "note": "Its own record has further notes. In As_Si–Sb_Si(0), As has left its site.", "DD-r²SCAN": 0.87, "HISS": 1.1, "r²SCAN": 0.67}, {"member": "Sb_Si–Se_Si", "note": "Its own record has further notes. In Sb_Si–Se_Si(+1), Se has left its site. In Sb_Si–Se_Si(0), Se has left its site.", "HSE06": 1.03, "DD-r²SCAN": 0.96, "HISS": 1.32, "r²SCAN": 0.68}, {"member": "Sb_Si–Te_Si", "note": "Its own record has further notes. In Sb_Si–Te_Si(+1), Te has left its site. In Sb_Si–Te_Si(0), Te has left its site.", "HSE06": 1.06, "DD-r²SCAN": 1.0, "HISS": 1.35, "r²SCAN": 0.71}, {"member": "Pt_Si–Sb_Si", "HSE06": 0.56, "DD-r²SCAN": 0.53, "HISS": 0.69}, {"member": "Au_Si–Sb_Si", "note": "Its own record has further notes.", "HSE06": 0.29, "DD-r²SCAN": 0.26, "HISS": 0.37, "r²SCAN": 0.15}, {"member": "Bi_Si–Sb_Si", "note": "Its own record has further notes. In Bi_Si–Sb_Si(0), Sb has left its site.", "HSE06": 0.86, "DD-r²SCAN": 0.88, "HISS": 1.14, "r²SCAN": 0.67}]}, {"quantity": "the mean of the two charges' relaxation energies, in eV"}, {"quantity": "the classical barrier to capturing an electron, in eV, where the level is in the gap and the curves give one under 2.5", "methods_and_checks": ["DFT, in supercells of 120 to 224 sites, with the screened hybrid HSE06, r²SCAN with 1/ε∞ of exact exchange (DD-r²SCAN), the middle-range hybrid HISS and plain r²SCAN. Each has its own band edges and its own curves, along the line between the two charges' minima. A small v is a vacancy. These missed their lab check: half of 16 in HSE06 were 0.12 to 2.3 eV where the measured activation energy is under 0.09, so a high one doesn't show that the real capture is slow."], "members": [{"member": "Sb_Si–v_Si", "note": "Its own record has further notes. HSE06's is not found, as the level stops moving."}, {"member": "C_Si–Sb_Si", "note": "Its own record has further notes. HSE06's, DD-r²SCAN's, HISS's and r²SCAN's rest on an extended curve.", "HSE06": 0.02, "DD-r²SCAN": 0.0, "HISS": 0.04, "r²SCAN": 0.01}, {"member": "Sb_Si–C_i", "note": "Its own record has further notes. HSE06's is not found, as the level stops moving."}, {"member": "Sb_Si–N_i", "note": "Its own record has further notes. HSE06's is not found, as the level stops moving."}, {"member": "S_Si–Sb_Si", "note": "Its own record has further notes. In S_Si–Sb_Si(+1), S has left its site. HSE06's, DD-r²SCAN's, HISS's and r²SCAN's rest on an extended curve.", "HSE06": 0.02, "HISS": 0.01, "r²SCAN": 0.01}, {"member": "As_Si–Sb_Si", "note": "Its own record has further notes. In As_Si–Sb_Si(0), As has left its site. HSE06's, DD-r²SCAN's, HISS's and r²SCAN's rest on an extended curve.", "HSE06": 0.0, "DD-r²SCAN": 0.01, "HISS": 0.01, "r²SCAN": 0.02}, {"member": "Sb_Si–Se_Si", "note": "Its own record has further notes. In Sb_Si–Se_Si(+1), Se has left its site. In Sb_Si–Se_Si(0), Se has left its site. HSE06's, DD-r²SCAN's, HISS's and r²SCAN's rest on an extended curve.", "HSE06": 0.03, "HISS": 0.03, "r²SCAN": 0.03}, {"member": "Sb_Si–Te_Si", "note": "Its own record has further notes. In Sb_Si–Te_Si(+1), Te has left its site. In Sb_Si–Te_Si(0), Te has left its site. HSE06's, DD-r²SCAN's, HISS's and r²SCAN's rest on an extended curve.", "HSE06": 0.02, "HISS": 0.02, "r²SCAN": 0.02}, {"member": "Pt_Si–Sb_Si", "note": "HSE06's, DD-r²SCAN's, HISS's and r²SCAN's rest on an extended curve."}, {"member": "Au_Si–Sb_Si", "note": "Its own record has further notes. DD-r²SCAN's, HISS's and r²SCAN's rest on an extended curve."}, {"member": "Bi_Si–Sb_Si", "note": "Its own record has further notes. In Bi_Si–Sb_Si(0), Sb has left its site. HSE06's, DD-r²SCAN's, HISS's and r²SCAN's rest on an extended curve.", "HSE06": 0.0, "DD-r²SCAN": 0.02, "HISS": 0.0, "r²SCAN": 0.0}]}, {"quantity": "the classical barrier to capturing a hole, in eV, where the level is in the gap and the curves give one under 2.5", "methods_and_checks": ["DFT, in supercells of 120 to 224 sites, with the screened hybrid HSE06, r²SCAN with 1/ε∞ of exact exchange (DD-r²SCAN), the middle-range hybrid HISS and plain r²SCAN. Each has its own band edges and its own curves, along the line between the two charges' minima. A small v is a vacancy. These missed their lab check: half of 16 in HSE06 were 0.12 to 2.3 eV where the measured activation energy is under 0.09, so a high one doesn't show that the real capture is slow."], "members": [{"member": "Sb_Si–v_Si", "note": "Its own record has further notes.", "HSE06": 0.03, "DD-r²SCAN": 0.01, "HISS": 0.06, "r²SCAN": 0.0}, {"member": "C_Si–Sb_Si", "note": "Its own record has further notes. HSE06's rests on an extended curve.", "DD-r²SCAN": 0.08, "r²SCAN": 0.04}, {"member": "Sb_Si–C_i", "note": "Its own record has further notes. HSE06's is 0.5 to 0.9, by where the extension begins. r²SCAN's rests on an extended curve. In HSE06 the range of the hole's barrier includes an extension from a point at which two orbitals seem to mix, which tends to be too high."}, {"member": "Sb_Si–N_i", "note": "Its own record has further notes. HISS's and r²SCAN's rest on an extended curve.", "HSE06": 0.0, "DD-r²SCAN": 0.0, "HISS": 0.02, "r²SCAN": 0.03}, {"member": "S_Si–Sb_Si", "note": "Its own record has further notes. In S_Si–Sb_Si(+1), S has left its site. HSE06's is over 2.5."}, {"member": "As_Si–Sb_Si", "note": "Its own record has further notes. In As_Si–Sb_Si(0), As has left its site. HSE06's, DD-r²SCAN's and HISS's rest on an extended curve.", "HSE06": 0.02, "DD-r²SCAN": 0.02, "r²SCAN": 0.0}, {"member": "Sb_Si–Se_Si", "note": "Its own record has further notes. In Sb_Si–Se_Si(+1), Se has left its site. In Sb_Si–Se_Si(0), Se has left its site. HSE06's is over 2.5."}, {"member": "Sb_Si–Te_Si", "note": "Its own record has further notes. In Sb_Si–Te_Si(+1), Te has left its site. In Sb_Si–Te_Si(0), Te has left its site. HSE06's is over 2.5."}, {"member": "Pt_Si–Sb_Si", "note": "HSE06's, DD-r²SCAN's and HISS's rest on an extended curve."}, {"member": "Au_Si–Sb_Si", "note": "Its own record has further notes. HSE06's, DD-r²SCAN's, HISS's and r²SCAN's rest on an extended curve.", "HSE06": 0.09, "DD-r²SCAN": 0.09, "r²SCAN": 0.05}, {"member": "Bi_Si–Sb_Si", "note": "Its own record has further notes. In Bi_Si–Sb_Si(0), Sb has left its site. r²SCAN's rests on an extended curve."}]}]}